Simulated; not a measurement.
{"title": "The residual resistivity of Zr2Si (CuAl2 type) with vacancies on sites of Zr, 6.2 for each 100 of all its sites, which is 9% of its Zr sites", "composition, at.%": {"Zr": 64.5, "Si": 35.5}, "the perfect crystal": "Zr2Si (CuAl2 type), I4/mcm (140)", "series": ["The residual resistivity of Zr2Si (CuAl2 type) with vacancies on sites of Zr", "The residual resistivity of Zr2Si (CuAl2 type) with defects, about 6 for each 100 of all the crystal's sites", "The residual resistivity of silicides with vacancies on sites of the other element, about 6 for each 100 of all the crystal's sites"], "method": "The Kubo–Greenwood formula, summed by our own script on the levels and velocities of plane-wave PAW DFT in VASP 6.6.1, in PBEsol, r²SCAN and LDA, all on structures that PBEsol relaxed at 400 eV on 2×2×2 k-points. Each method has one self-consistent run on each cell, on 8 other inequivalent k-points, at 400 eV, with a Gaussian smearing of 0.1 eV and the PBE PAW datasets Si and Zr_sv. The moments are collinear and began parallel, but were free to turn over, and no other magnetic order was tried. Each spin's resistivity is fitted alone, and the two are combined in parallel, as if no spin flipped. PBEsol comes first, since r²SCAN tends to overestimate metals' moments. Since weak moments are easily lost, each run's charge first settled without spin, and moments of 1.2 μB on each Zr then had 20 steps of plain mixing, before Pulay's. The atoms' relaxation had no spin. The perfect crystal was run without spin. A periodic cell conducts perfectly by itself, so each one's conductivity, as a mean over directions, was summed with an added scattering rate η of 0.1 to 0.5 eV (a Lorentzian's half width), and fitted to 1/(ρ + aη) + cη. The result is the cells' mean ρ, and the extrapolation is our own. The atoms are at rest, so it leaves out phonons, as well as grain boundaries, surfaces, spin–orbit coupling and localisation beyond the cell.", "structures found by": "Three supercells of different shapes each had 140 Zr and 70 Si sites. In each, 13 random Zr atoms were taken out. Each cell was shaken and relaxed on the learned potential PET-MAD, and PBEsol then relaxed its atoms and its cell. The disorder is frozen in, and wasn't annealed. We didn't calculate whether the crystal would hold so much, or would hold it in this form, so a real film may instead have other defects, clusters or a second phase.", "our tests": "We compared about 680 of our results with about 3 defects for each 100 sites, in PBEsol, with the dilute limit by another method and program, which they needn't match exactly. In hosts with ample carriers, about 530 defects with no spin gave a median of 0.99 times that limit, with four fifths between 0.78 and 1.22 times, and all between 0.3 and 2.5. Another 70 weak scatterers, whose limit is under 5 µΩ·cm, gave 0.8 to 2.3 times, and 34 that were run with spin 0.2 to 1.9. In semimetals and other hosts with few carriers, 46 gave 0.1 to 3.3 times. That leaves out the cases that we call unresolved and ten whose guests lay in another place, and no larger amount was compared. The functionals share these errors, so their spread is no bound on them.", "lab check": "This method narrowly passed its lab check on crystals. r²SCAN (or PBEsol, for three with moments) was off by a factor of 1.32 on average, where our limit for passing is 1.35, against the measured residual resistivities of 21 crystals with 2 to 26% of vacancies or solutes. It gave 0.6 to 1.3 times the measured value, but 3.5 times for one nitride whose perfect crystal is unstable. It put in the right order all ten pairs that differ only in amount, and whose measured values differ by over 20%. None had interstitials or exchanged atoms, and none was of NiAl, TiN, Ru, Mo, Rh or Ir.", "doubts": ["Its moments began parallel, and its electrons' spins never flip. Unaligned moments or spin–orbit coupling could raise the value. r²SCAN tends to overestimate metals' moments.", "Some of these results are doubtful; see the notes after them."], "what failed in a cell": ["In r²SCAN: It passed its time limit."], "results": {"PBEsol": {"the residual resistivity, in µΩ·cm": 135, "the same from each cell alone, µΩ·cm": [135], "the same from η of 0.2 to 0.6 eV, µΩ·cm": 136, "the same for each spin alone, along the starting moments and against them, as a mean over the cells with spin, µΩ·cm": [270, 270], "the same for the perfect crystal, which should give zero, µΩ·cm": 10.0, "states at the Fermi level, per eV and atom": 0.8, "the perfect crystal's states there": 0.51, "mean and largest size of an atom's moment, μB": [0.0, 0.0], "each cell's net moment and the sum of its atoms' moments' sizes, μB": [[0.0, 0.0]]}, "r²SCAN": {"the residual resistivity, in µΩ·cm": 153, "the same from each cell alone, µΩ·cm": [153], "the same from η of 0.2 to 0.6 eV, µΩ·cm": 155, "the same for each spin alone, along the starting moments and against them, as a mean over the cells with spin, µΩ·cm": [330, 280], "the same for the perfect crystal, which should give zero, µΩ·cm": 9.2, "states at the Fermi level, per eV and atom": 0.64, "the perfect crystal's states there": 0.43, "mean and largest size of an atom's moment, μB": [0.04, 0.29], "each cell's net moment and the sum of its atoms' moments' sizes, μB": [[-7.2, 8.6]]}, "LDA": {"the residual resistivity, in µΩ·cm": 133, "the same from each cell alone, µΩ·cm": [133], "the same from η of 0.2 to 0.6 eV, µΩ·cm": 134, "the same for each spin alone, along the starting moments and against them, as a mean over the cells with spin, µΩ·cm": [270, 270], "the same for the perfect crystal, which should give zero, µΩ·cm": 10.0, "states at the Fermi level, per eV and atom": 0.81, "the perfect crystal's states there": 0.52, "mean and largest size of an atom's moment, μB": [0.0, 0.0], "each cell's net moment and the sum of its atoms' moments' sizes, μB": [[0.0, 0.0]]}}, "the methods' range, as % of their mean": 14, "the resistivity over the number of defects for each 100 of all the sites, µΩ·cm": {"PBEsol": 22, "r²SCAN": 25, "LDA": 21}, "each element's rough share of the states at the Fermi level within the atoms' spheres, in PBEsol, %": {"Zr": 95, "Si": 5}, "the relaxed cells, in PBEsol": {"density, g/cm³": 5.77, "the perfect crystal's density, g/cm³": 6.17, "swelling over the perfect crystal with as many sites, % by volume (unsure by 0.5 points or more)": -1.7, "the largest principal strain of any cell against the perfect crystal, at equal volumes, % (unsure by up to 2 points)": 0.9, "rms move of the atoms from their sites, Å": 0.17, "shortest and typical distance from an atom of the first element to the nearest of the second, Å": {"Si–Si": [2.55, 2.61], "Si–Zr": [2.68, 2.75], "Zr–Zr": [2.87, 2.93]}}, "the first cell": {"vectors, Å": [[-3.251, -3.236, -13.209], [-3.246, -16.25, 2.658], [-16.212, 3.242, 2.629]], "atoms, Å": [["Si", -16.22, -16.28, -6.65], ["Si", -12.98, -0.02, -6.62], ["Si", -9.74, -16.21, -6.59], ["Si", -9.7, -16.22, -4.0], ["Si", -6.49, -12.95, -9.26], ["Si", -6.56, -13.02, -6.56], ["Si", -19.49, -13.01, -3.99], ["Si", -19.49, -13.1, -1.31], ["Si", -16.16, -9.79, -6.59], ["Si", -16.16, -9.71, -3.94], ["Si", -12.99, -6.49, -9.28], ["Si", -12.97, -6.51, -6.58], ["Si", -12.97, -12.93, -4.01], ["Si", -12.98, -13.02, -1.3], ["Si", -9.79, -9.78, -6.55], ["Si", -9.78, -9.79, -3.98], ["Si", -6.52, -6.52, -9.26], ["Si", -6.51, -6.51, -6.6], ["Si", -9.62, -16.21, -1.38], ["Si", -6.46, 0.02, -1.36], ["Si", -6.52, -13.04, -3.95], ["Si", -6.43, -13.04, -1.32], ["Si", -19.44, -6.49, -3.96], ["Si", -3.24, -9.7, -3.96], ["Si", -16.21, -3.26, -6.62], ["Si", -16.21, -3.23, -3.93], ["Si", -19.48, -13.12, 1.24], ["Si", -19.47, -13.02, 3.97], ["Si", -16.2, -9.74, -1.32], ["Si", -16.27, -9.76, 1.34], ["Si", -12.97, -6.5, -3.92], ["Si", -12.92, -6.48, -1.29], ["Si", -9.74, -3.23, -6.58], ["Si", -9.71, -3.25, -4.0], ["Si", -12.98, -13.06, 1.34], ["Si", -12.97, -13.1, 3.98], ["Si", -9.73, -9.74, -1.29], ["Si", -9.72, -9.77, 1.32], ["Si", -6.52, -6.51, -3.94], ["Si", -6.57, -6.49, -1.36], ["Si", -3.21, -3.21, -6.58], ["Si", -3.2, -3.25, -4.01], ["Si", -6.44, -13.0, 1.32], ["Si", -9.73, -16.26, -9.24], ["Si", -3.26, -9.76, -1.31], ["Si", -3.27, -9.75, 1.33], ["Si", -16.28, -3.21, -1.34], ["Si", -16.26, -3.24, 1.31], ["Si", -13.02, 0.01, -3.94], ["Si", -12.97, 0.0, -1.34], ["Si", -16.25, -9.79, 3.94], ["Si", -19.44, -13.01, -6.61], ["Si", -12.94, -6.49, 1.32], ["Si", -16.23, -9.77, -9.21], ["Si", -9.0, -1.5, -0.17], ["Si", -9.86, -3.46, 1.26], ["Si", -12.99, -13.0, -9.23], ["Si", -12.98, -12.93, -6.58], ["Si", -6.52, -6.47, 1.27], ["Si", -9.7, -9.73, -9.28], ["Si", -3.25, -3.3, -1.34], ["Si", -6.53, -6.51, -11.88], ["Si", -19.48, -6.49, -9.23], ["Si", -19.49, -6.49, -6.61], ["Si", -12.93, -0.02, 1.3], ["Si", -16.19, -3.29, -9.28], ["Si", -9.72, -3.22, -11.9], ["Si", -9.81, -3.26, -9.3], ["Si", -3.27, -3.27, -11.9], ["Si", -3.26, -3.27, -9.29], ["Zr", -15.27, -12.07, -7.92], ["Zr", -14.02, -15.19, -7.91], ["Zr", -15.18, -14.06, -5.25], ["Zr", -10.77, -1.04, -7.96], ["Zr", -8.67, -11.9, -8.01], ["Zr", -7.54, -15.19, -7.92], ["Zr", -7.52, -17.31, -5.35], ["Zr", -5.59, -8.82, -10.57], ["Zr", -20.46, -8.73, -7.92], ["Zr", -5.47, -10.77, -7.87], ["Zr", -20.47, -10.75, -5.27], ["Zr", -18.37, -8.7, -5.26], ["Zr", -17.26, -11.95, -5.22], ["Zr", -18.44, -10.83, -2.63], ["Zr", -17.25, -14.03, -2.65], ["Zr", -15.18, -5.48, -7.93], ["Zr", -14.0, -8.7, -7.95], ["Zr", -15.18, -7.51, -5.3], ["Zr", -10.87, -5.45, -10.71], ["Zr", -11.96, -4.29, -7.9], ["Zr", -10.78, -7.54, -7.92], ["Zr", -12.06, -8.81, -5.25], ["Zr", -10.58, -12.15, -5.29], ["Zr", -11.92, -10.8, -2.59], ["Zr", -10.78, -14.02, -2.61], ["Zr", -8.75, -5.47, -7.93], ["Zr", -7.54, -8.71, -7.87], ["Zr", -8.73, -7.57, -5.3], ["Zr", -7.51, -10.78, -5.27], ["Zr", -5.49, -2.23, -10.57], ["Zr", -4.3, -5.5, -10.58], ["Zr", -5.47, -4.28, -7.92], ["Zr", -4.29, -7.52, -7.93], ["Zr", -8.7, -11.95, -2.58], ["Zr", -8.65, -14.04, 0.0], ["Zr", -4.26, -1.09, -2.6], ["Zr", -5.44, -8.72, -5.27], ["Zr", -4.32, -11.97, -5.28], ["Zr", -5.45, -10.81, -2.63], ["Zr", -4.25, -14.05, -2.72], ["Zr", -18.42, -2.21, -5.28], ["Zr", -17.25, -5.44, -5.3], ["Zr", -18.45, -4.26, -2.7], ["Zr", -18.43, -15.22, -5.32], ["Zr", -14.0, -2.24, -7.91], ["Zr", -15.2, -1.04, -5.35], ["Zr", -14.0, -4.29, -5.26], ["Zr", -18.38, -8.66, -0.11], ["Zr", -17.29, -11.95, 0.03], ["Zr", -17.27, -14.08, 2.62], ["Zr", -15.27, -5.52, -2.62], ["Zr", -13.95, -8.71, -2.58], ["Zr", -15.14, -7.53, 0.04], ["Zr", -14.0, -10.8, 0.04], ["Zr", -11.97, -2.23, -5.27], ["Zr", -10.76, -5.49, -5.3], ["Zr", -11.85, -4.3, -2.63], ["Zr", -10.75, -7.55, -2.68], ["Zr", -11.98, -15.2, -5.28], ["Zr", -7.53, -2.22, -7.94], ["Zr", -8.66, -1.01, -5.31], ["Zr", -7.53, -4.3, -5.26], ["Zr", -11.94, -8.73, 0.02], ["Zr", -10.75, -12.0, 0.02], ["Zr", -11.94, -10.83, 2.63], ["Zr", -10.75, -14.04, 2.64], ["Zr", -7.53, -8.74, -2.62], ["Zr", -8.79, -7.49, 0.02], ["Zr", -7.48, -10.78, -0.01], ["Zr", -5.48, -2.23, -5.32], ["Zr", -4.29, -5.45, -5.32], ["Zr", -5.49, -4.25, -2.67], ["Zr", -4.23, -7.42, -2.61], ["Zr", -5.45, -15.24, -5.32], ["Zr", -17.27, 1.03, -5.37], ["Zr", -5.7, -17.08, -2.65], ["Zr", -17.11, -0.88, -2.66], ["Zr", -5.45, -8.69, 0.0], ["Zr", -4.12, -12.1, 0.0], ["Zr", -8.7, -14.05, -10.56], ["Zr", -7.51, -17.27, -10.53], ["Zr", -17.24, -5.46, 0.06], ["Zr", -2.2, -7.57, 0.01], ["Zr", -17.23, -7.51, 2.62], ["Zr", -13.96, -2.27, -2.62], ["Zr", -15.15, -1.05, 0.02], ["Zr", -14.06, -4.28, -0.01], ["Zr", -15.19, -11.95, -2.63], ["Zr", -14.01, -15.23, -2.64], ["Zr", -15.18, -14.03, 0.01], ["Zr", -10.77, -1.08, -2.64], ["Zr", -15.19, -5.48, 2.65], ["Zr", -14.02, -8.73, 2.62], ["Zr", -18.44, -10.77, -7.9], ["Zr", -11.96, -2.23, -0.01], ["Zr", -11.98, -4.31, 2.66], ["Zr", -10.77, -7.57, 2.7], ["Zr", -11.93, -15.25, -0.01], ["Zr", -7.52, -2.15, -2.68], ["Zr", -7.64, -4.26, -0.09], ["Zr", -11.93, -8.73, -10.54], ["Zr", -10.8, -11.95, -10.57], ["Zr", -11.93, -10.79, -7.97], ["Zr", -10.76, -14.0, -7.98], ["Zr", -5.52, -2.23, -0.04], ["Zr", -4.36, -5.43, -0.03], ["Zr", -8.78, -7.48, -10.61], ["Zr", -5.46, -15.26, 0.06], ["Zr", -1.06, -2.19, -2.61], ["Zr", -2.24, -1.06, -0.01], ["Zr", -1.08, -4.32, 0.01], ["Zr", -15.19, 0.98, 2.61], ["Zr", -13.99, -2.24, 2.62], ["Zr", -18.46, -4.28, -7.94], ["Zr", -17.24, -7.53, -7.9], ["Zr", -15.17, -12.01, 2.67], ["Zr", -10.67, 0.91, -0.04], ["Zr", -15.2, -1.06, -10.6], ["Zr", -13.92, -4.26, -10.63], ["Zr", -8.69, -11.99, 2.64], ["Zr", -7.53, -15.24, 2.65], ["Zr", -11.95, -17.28, -7.92], ["Zr", -7.57, -4.29, -10.57], ["Zr", -21.66, -11.93, -7.88], ["Zr", -20.54, -15.21, -7.97], ["Zr", -21.69, -14.03, -5.31], ["Zr", -17.23, -1.03, -7.97]]}, "notes_on_the_results": {"doubts": ["It rests on only 1 of the three cells.", "A relaxation stopped early, with forces of up to 0.21 eV/Å and pressures of up to 0.2 GPa."]}, "run_times": ["relaxations with the learned potential PET-MAD, and not DFT, 4 runs (197 to 210 atoms): 19 to 58 s each on 4 vCPUs (AMD EPYC, Intel Xeon).", "PBEsol relaxation, in VASP, 12 runs (197 to 210 atoms): 1,244 to 14,475 s each on 32 vCPUs (AMD EPYC, Intel Xeon).", "single point with optical matrix elements, in VASP, with no result as it passed its time limit, 2 runs: 36,004 s each on 32 vCPUs (AMD EPYC, Intel Xeon).", "PBEsol single point with optical matrix elements, in VASP, 6 runs (197 to 210 atoms): 2,322 to 19,336 s each on 32 vCPUs (AMD EPYC, Intel Xeon).", "LDA single point with optical matrix elements, in VASP, 6 runs (197 to 210 atoms): 2,732 to 8,291 s each on 32 vCPUs (AMD EPYC, Intel Xeon).", "r²SCAN single point with optical matrix elements, in VASP, 4 runs (197 to 210 atoms): 3,179 to 26,442 s each on 32 vCPUs (AMD EPYC, Intel Xeon)."]}